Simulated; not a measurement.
{"formula": "K3MoF6", "space_group": "Fm-3m", "property": "band gap and magnetic moments under pressure", "method": {"name": "r²SCAN+U (U = 2.7 eV on Mo), from cells of slightly less and more volume with the shape and atoms relaxed, at 0 K", "program": "dft", "known_error": "In our tests of r²SCAN on nine mostly stiff crystals without moments, the gap's dE/d ln V was on average 1.0 eV from the measured one and its dE/dP 7 meV per GPa, though a soft crystal's error per GPa can be many times that, and those tests say nothing of a magnet's slopes."}, "notes": ["The remaining notes are on the crystal's structure and ground state.", "A real form can lie above another if it is made at high pressure or temperature. DFT can also misrank two forms, as r²SCAN puts rutile above anatase, and hcp Co above bcc.", "The gap in r²SCAN+U may be too narrow, but a U on Mo or W can also open a gap in a crystal that is really a metal.", "r²SCAN+U can choose the wrong magnetic order, or give one to a crystal that really has none."], "caution": "Some of these results are doubtful; see the notes after them.", "values": {"gap_slope_with_pressure_meV_per_GPa": 37.3, "gap_slope_with_log_volume_eV": -1.49, "least_direct_gap_slope_with_log_volume_eV": -1.88, "log_moment_slope_with_log_volume": 0.02, "hydrostatic_bulk_modulus_GPa": 39.9}, "structure": {"cell": {"a": 9.019}, "sites": [["K", "4a", 0, 0, 0], ["K", "8c", 0.25, 0.25, 0.25], ["Mo", "4b", 0.5, 0.5, 0.5], ["F", "24e", 0.2724, 0, 0]], "relaxed_in": "r²SCAN+U (U = 2.7 eV on Mo)", "starting_structure": "a calculated one from the Materials Project"}, "ground_state": {"method": "r²SCAN+U", "program": "dft", "energy_above_hull_meV_per_atom": 55, "band_gap_eV": 3.57, "magnetic_order": "ferromagnetic", "kind_of_order_is_decided_in_this_method": false}, "notes_on_the_results": {"notes": ["With 2% less and more volume (steps of 0.02 in ln V), and the shape and atoms relaxed, in the same magnetic order, the pressure changes by +0.84 and −0.75 GPa, which is a bulk modulus of 39.9 GPa.", "The r²SCAN+U gap changes by +29 meV when squeezed and by −31 meV when stretched, so dE/d ln V is −1.49 eV and dE/dP is 37.3 meV per GPa.", "The least direct gap changes by +37 meV when squeezed and by −38 meV when stretched, so its dE/d ln V is −1.88 eV and its dE/dP is 47.0 meV per GPa.", "The integral of the spin density's size, which is 0.31 μB per atom, changes by −0.03% when squeezed and by +0.03% when stretched, so d ln m/d ln V is 0.02. The net moment doesn't change.", "A small strain leads to a lower energy, so the structure may be unstable, and these results are for it with its symmetry kept.", "The remaining notes are on the crystal's structure and ground state.", "The crystal lies 55 meV per atom above another structure of this formula, one from our own calculations in space group P2_1/c.", "The magnetic order is undecided, since the lowest states are too close to rank with confidence.", "The gap depends on the order: in r²SCAN+U and on the same k-points, another state, with opposed spins and no net moment, has a gap that is 0.08 eV wider."]}, "run_times": {"this_property": ["r²SCAN+U relaxation in a fixed cell, 3 runs (10 atoms, 6×6×6 k-mesh, spin-polarised): from 7 s to 9 s (both of those: 3 steps) on 16 vCPUs (AMD EPYC), summing to 25 s.", "r²SCAN+U single point with band energies, 3 runs (10 atoms, 6×6×6 k-mesh, spin-polarised): from 16 s (bands at 22 k-points) to 17 s (bands at 23 k-points) on 4 vCPUs (AMD EPYC), summing to 49 s.", "Together these used 9.9 vCPU-minutes."]}}